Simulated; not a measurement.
{"formula": "PuPd2Au4", "space_group": "I4/mmm", "property": "Bader charges", "method": {"name": "r²SCAN, with Bader's analysis of the density", "program": "our DFT code", "known_error": "In our tests on over 100 crystals, our DFT code's and VASP's mean charges of an element differed by 0.01 e in the median, and by about 0.3 e at most, in perchlorates, where our DFT code's match a calculation with all the electrons."}, "notes": ["A Bader charge is not an oxidation state: in a salt it's usually smaller, and in an alloy it also counts how the atoms share the space.", "Our own script averages the atoms' charges, and gives any maximum of the density on a bond between two like atoms of a non-metal or metalloid to those atoms.", "Electrons between the atoms, as in an electride, count as an atom's unless the density has a maximum there.", "The values leave out spin–orbit coupling.", "The remaining notes are on the crystal's structure and ground state.", "A partly filled 5f shell has several states in r²SCAN, and a calculation can end in one that is up to 0.1 eV per atom above the lowest, with another gap and another ranking of the magnetic orders. In our tests, r²SCAN's volumes for metals with moments on plutonium ran from 6% too small to 10% too large.", "The ground state's moments on plutonium are the spins alone, without the orbital moments that spin–orbit coupling brings. The real moments on plutonium, and their order, may be quite different, and in many such metals they vanish.", "DFT can miss strong correlation in the 5f bands of plutonium, so the real states at the Fermi level may be quite different.", "r²SCAN can give a metal moments that are too large, or that the real one lacks, and can choose the wrong order."], "structure": {"cell": {"a": 6.985, "c": 5.394}, "sites": [["Pu", "2a", 0, 0, 0], ["Pd", "4d", 0, 0.5, 0.25], ["Au", "8h", 0.3022, 0.3022, 0]], "relaxed_in": "r²SCAN", "starting_structure": "a calculated one from the Alexandria database"}, "values": {"mean_charges_e": {"Pu": 1.65, "Pd": -0.03, "Au": -0.4}, "mean_basin_volumes_Å3": {"Pu": 20.0, "Pd": 16.3, "Au": 19.8}}, "ground_state": {"method": "r²SCAN", "program": "our DFT code", "energy_above_hull_meV_per_atom": 0, "magnetic_order": "antiferromagnetic"}, "run_times": {"this_property": ["Our DFT code, r²SCAN single point with Bader charges (28 atoms, 192 k-points, spin-polarised): 1.7 min on 16 vCPUs (AMD EPYC)."]}}